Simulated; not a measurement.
{"formula": "IrHBr4", "space_group": "C2/c", "property": "Bader charges", "method": {"name": "r²SCAN+rVV10, with Bader's analysis of the density", "program": "our DFT code", "known_error": "In our tests on over 100 crystals, our DFT code's and VASP's mean charges of an element differed by 0.01 e in the median, and by about 0.3 e at most, in perchlorates, where our DFT code's match a calculation with all the electrons."}, "notes": ["A Bader charge is not an oxidation state: in a salt it's usually smaller, and in an alloy it also counts how the atoms share the space.", "Our own script averages the atoms' charges, and gives any maximum of the density on a bond between two like atoms of a non-metal or metalloid to those atoms.", "The values leave out spin–orbit coupling.", "The remaining notes are on the crystal's structure and ground state.", "In our tests on compounds of Rh, Ir, Pd, Pt or Au with oxygen or a halogen, the gap in r²SCAN+rVV10 was typically 30 to 50% narrower than HSE06's, which may itself be too wide."], "structure": {"cell": {"a": 5.884, "b": 17.375, "c": 6.438, "beta": 95.07}, "sites": [["Ir", "4e", 0, 0.0517, 0.25], ["H", "4e", 0, 0.6477, 0.25], ["Br", "8f", 0.2322, 0.0492, 0.5932], ["Br", "8f", 0.2404, 0.1542, 0.1092]], "relaxed_in": "r²SCAN+rVV10", "starting_structure": "a calculated one from the Alexandria database"}, "values": {"mean_charges_e": {"Ir": 0.68, "H": 0.28, "Br": -0.24}, "mean_basin_volumes_Å3": {"Ir": 16.5, "H": 3.9, "Br": 31.6}}, "ground_state": {"method": "r²SCAN+rVV10", "program": "our DFT code", "energy_above_hull_meV_per_atom": 56, "magnetic_order": "none"}, "notes_on_the_results": {"notes": ["The basins leave out 10% of the cell, where the density is under 0.001 electrons per bohr³."]}, "run_times": {"this_property": ["Our DFT code, r²SCAN+rVV10 single point with Bader charges (12 atoms, 108 k-points): 11 s on 16 vCPUs (Intel Xeon)."]}}